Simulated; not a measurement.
{"formula": "HgC4N3H5Cl2", "space_group": "P2_1/m", "property": "Bader charges", "method": {"name": "r²SCAN+rVV10, with Bader's analysis of the density", "program": "our DFT code", "known_error": "In our tests on over 100 crystals, our DFT code's and VASP's mean charges of an element differed by 0.01 e in the median, and by about 0.3 e at most, in perchlorates, where our DFT code's match a calculation with all the electrons."}, "notes": ["Sites are numbered by element in the order of the structure's list, and are given only where an element's atoms differ by 0.05 e or more.", "A Bader charge is not an oxidation state: in a salt it's usually smaller, and in an alloy it also counts how the atoms share the space.", "Our own script averages the atoms' charges, and gives any maximum of the density on a bond between two like atoms of a non-metal or metalloid to those atoms.", "The values leave out spin–orbit coupling.", "The remaining notes are on the crystal's structure and ground state.", "The gap in r²SCAN+rVV10 is typically 20 to 30% too narrow, by our tests."], "structure": {"cell": {"a": 3.756, "b": 13.801, "c": 7.025, "beta": 96.64}, "sites": [["Hg", "2a", 0, 0, 0], ["C", "2e", 0.0674, 0.25, 0.083], ["C", "2e", 0.8635, 0.25, 0.4391], ["C", "4f", 0.0861, 0.6646, 0.6581], ["N", "2e", 0.1791, 0.25, 0.9094], ["N", "4f", 0.012, 0.1636, 0.1656], ["H", "2e", 0.7842, 0.25, 0.582], ["H", "4f", 0.128, 0.5946, 0.5943], ["H", "4f", 0.2663, 0.1872, 0.8559], ["Cl", "4f", 0.4781, 0.555, 0.2532]], "relaxed_in": "r²SCAN+rVV10", "starting_structure": "a measured one from the Crystallography Open Database"}, "values": {"mean_charges_e": {"Hg": 0.95, "C": 0.69, "N": -1.3, "H": 0.26, "Cl": -0.56}, "charges_of_unlike_sites_e": {"C1": 1.67, "C2": 0.0, "C3": 0.55, "H1": 0.1, "H2": 0.12, "H3": 0.47}, "mean_basin_volumes_Å3": {"Hg": 19.7, "C": 9.0, "N": 14.5, "H": 4.6, "Cl": 29.3}}, "ground_state": {"method": "r²SCAN+rVV10", "program": "our DFT code", "energy_above_hull_meV_per_atom": 184, "magnetic_order": "none"}, "run_times": {"this_property": ["Our DFT code, r²SCAN+rVV10 single point with Bader charges (30 atoms, 112 k-points): 16 s on 16 vCPUs (AMD EPYC)."]}}